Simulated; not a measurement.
{"fragment": "H", "formula": "H", "covered_by": "I*, 13 in the cell, or 8.3 a nm²", "face": "IrSi(011)", "about": "Part of a network of reactions for the thermal atomic layer deposition of IrSi on itself. The slab was cut from the crystal at rev-vdW-DF2's lattice (a = 5.556, b = 3.295, c = 6.265 Å), and is 7.4 Å thick, with its lowest 50% of atoms held and Si outermost. In rev-vdW-DF2 it had the lowest surface energy, by only 1 to 3%, of 38 endings of 9 low-index faces that aren't polar, each in its smallest cell, at chemical potentials midway between those of the film's equilibria with its two neighbouring solids. In rev-vdW-DF2's tests of this slab with Cl, CO and an adatom, a finer k-mesh than the energies' moved an energy of adsorption by up to 0.03 eV (1.6%), and more held layers by 0.07 eV (4.1%), where the percentages are of those energies' mean size.", "method": "Plane-wave PAW DFT in our DFT code. rev-vdW-DF2 made the structures and vibrations, from starts that learned potentials proposed, and r²SCAN+rVV10, optB88-vdW and RPBE are single points on those structures. optB88-vdW is close kin to rev-vdW-DF2, so their agreement shows little. RPBE has no dispersion, so it binds large fragments too weakly, to the slab and to each other. A star marks what is adsorbed. Energies are electronic, with no zero-point energy unless they say so. PET-MAD ran with D3 dispersion. The slab is Ir48Si48, with its lowest 48 atoms held, in a cell of 1.57 nm² by 22.5 Å, with a dipole correction. Its k-mesh is 2×2 shifted for structures and 2×2 shifted for energies, which are extrapolated from a Gaussian smearing of 0.2 eV. Each energy had a search for lower electronic states. rev-vdW-DF2's also tested for a magnet, and the other methods have spin only where it found one. In a bond or a structure the slab's atoms are marked (s) and the layer's (l), and z is from the slab's highest atom under the layer alone. Atoms count as bonded within 1.22 times the sum of their covalent radii plus 0.1 Å, and hollows of different stacking aren't told apart. Wavenumbers are with the slab held still, so by the reduced mass the stretch of a bond to one of its atoms is too low, by up to about half where that atom is much the lighter. The layer is held still too, so the stretch of a heavy atom's bond to one of its light atoms can be several times too low. The layer's copies are spectators, and whatever the equation names is added to them. Every structure has that same count, which stay whole on the slab but are arranged anew, and its energy is taken against the layer alone, as its own search arranged it, which needn't be the lowest way. What is added can squeeze the spectators into the rest of a small cell, which can cost more than on a wide face at this coverage. Only a metal atom that is added, bare or in a complex, may bond to spectators, and not if one of its ligands is their like. Any other bond to one counts as another species, and so as another step. Whether such a layer would form, or last at a process's temperature, isn't tested here.", "the_layer_alone_in_rev-vdW-DF2": {"copies_by_their_bonds": {"I to 1 Si": 6, "I to 2 Ir and 1 Si": 5, "I to 2 Ir": 2}}, "known_errors": ["Against 9 binding energies of H, O and small molecules on Ru, Rh and Ir, derived from measurements, the mean absolute error was 0.33 eV (29% of the mean size) in rev-vdW-DF2, 0.49 (43%) in r²SCAN+rVV10, 0.33 (29%) in optB88-vdW and 0.29 (25%) in RPBE. In rev-vdW-DF2, all of them were too strong. RPBE's error is mostly that of NH₃ and two alkanes, which it binds too weakly or not at all. In rev-vdW-DF2, 7 differences between them of over 0.2 eV (0.61 on average) were 25% off, and 100% had the right sign. So rev-vdW-DF2 missed our pass mark (0.2 eV and 25%, with differences under 50% off and 85% right in sign). Trends between faces are barely tested. No measured case had a halogen, a precursor or a large ligand, or was on Mo or a compound.", "That check is of clean faces. Among spectators only two values were checked, water's binding among O on Ru and CO's barrier to burning among O on Rh (with 0.44 of a layer, against the measured 0.5), and the mean absolute error was 0.18 eV (20% of the mean size) in rev-vdW-DF2, 0.33 (37%) in r²SCAN+rVV10, 0.18 (21%) in optB88-vdW and 0.27 (30%) in RPBE. These are too few for a pass.", "A lower arrangement may exist. A fragment that is no step's reactant has seldom had such a start.", "Of 161 random states and tops on covered faces, a search twice as long from another seed found one lower by over 0.1 eV for 29 (18%), by 1.12 eV at most, and only a higher one for 25. It found one for 1 of the 2 that had none.", "In 14 random cases with no spin in the narrower cells, VASP's r²SCAN+rVV10 gave the saddles' heights over their two ends within 0.008 eV of this program's on average (1.0% of their mean size), and 0.04 eV at worst."], "search": "The learned potential PET-MAD relaxed 64 starts, and then 32 changes to the lowest. Some were set aside, as two spectators came within bonding distance (21 starts); a spectator rose out of contact with the slab (4 starts); it bonded to a spectator (3 starts). Another learned potential relaxed the lowest again. DFT relaxed 2 of the proposed structures.", "reaction": "0.5 H2(g) → H*", "its_energy_eV": {"covered": {"rev-vdW-DF2": -0.49, "r²SCAN+rVV10": -0.64, "optB88-vdW": -0.43, "RPBE": -0.31, "range": "0.33 eV, 71% of their mean size (0.21 eV without RPBE)", "signs": "agree"}, "clean": {"rev-vdW-DF2": -0.36, "r²SCAN+rVV10": -0.53, "optB88-vdW": -0.29, "RPBE": -0.23}}, "rise_from_the_clean_face_eV": {"rev-vdW-DF2": -0.13, "r²SCAN+rVV10": -0.11, "optB88-vdW": -0.14, "RPBE": -0.08, "range": "0.06 eV, 52% of their mean size (0.03 eV without RPBE)", "signs": "agree"}, "in_rev-vdW-DF2": {"bonded": "H to 1 Ir", "bonded_on_the_clean_face": "H to 1 Ir", "bonds_to_the_slab_Å": {"H1–Ir(s)": [1.6]}, "bader_charge_e": -0.05, "work_function_eV": {"the_layer_alone": 4.99, "with_it": 4.97}, "wavenumbers_cm-1": "503 546 2126", "to_the_nearest_spectators_Å": ["H1–I(l) 3.06", "H1–I(l) 3.27", "H1–I(l) 3.28"], "structure_Å": "H1 0.00 0.00 0.44; Ir(s) 0.33 -0.25 -1.11; I(l) 2.21 0.24 2.54; I(l) -3.04 -0.53 1.53; I(l) -0.13 -2.56 2.48"}, "run_times": ["a search for a fragment's layers with the learned potential PET-MAD (116 atoms): 2,342 s on 16 vCPUs (AMD EPYC).", "anneals by molecular dynamics, and relaxations with a learned potential, and not DFT (109 atoms): 118 s on one shared H100.", "relaxations with a learned potential, and not DFT, 2 runs (109 to 110 atoms): 1 to 2 s each on one shared H100.", "rev-vdW-DF2 relaxation of a slab in our DFT code, 7 runs (109 to 110 atoms): 122 to 258 s each on 16 vCPUs (AMD EPYC, Intel Xeon).", "rev-vdW-DF2 single point on a slab in our DFT code, with a search for lower electronic states, 3 runs (109 to 110 atoms): 35 to 500 s each on 16 vCPUs (AMD EPYC).", "a search for a fragment's poses with the learned potential PET-MAD (97 atoms): 49 s on 16 vCPUs (AMD EPYC).", "a search for a fragment's poses among spectators with the learned potential PET-MAD (110 atoms): 286 s on 16 vCPUs (Intel Xeon).", "r²SCAN+rVV10 single point on a slab in our DFT code, with a search for lower electronic states, 2 runs (109 to 110 atoms): 220 to 308 s each on 16 vCPUs (AMD EPYC, Intel Xeon).", "optB88-vdW single point on a slab in our DFT code, with a search for lower electronic states, 2 runs (109 to 110 atoms): 51 to 141 s each on 16 vCPUs (AMD EPYC, Intel Xeon).", "RPBE single point on a slab in our DFT code, with a search for lower electronic states, 2 runs (109 to 110 atoms): 33 to 111 s each on 16 vCPUs (AMD EPYC, Intel Xeon).", "rev-vdW-DF2 force constants of an adsorbate by finite differences in our DFT code (110 atoms): 355 s on 16 vCPUs (Intel Xeon)."]}